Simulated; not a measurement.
{"formula": "Fe2Ni", "space_group": "P-3m1", "property": "magnetic ground state among collinear orders", "method": {"name": "r²SCAN", "program": "dft", "known_error": "On metals of V to Ni other than oxides and halides in our tests, it told rightly whether a magnet has a net moment or is an antiferromagnet in 82 of 96, made strong magnets' net moments 14% too large on average, and gave moments to 13 of 22 that have no magnetic order. Its competing phases and elements may have used any of our builds. Put on one zero, their energies agreed within 0.13 meV per atom in nine of ten, but about one magnetic run in fifty ended in another state."}, "notes": ["The moments are spins alone, and a site's is that within a sphere whose radius is about 0.4 of its atom's shortest bond.", "Moments that are too large can reverse the polarisation's sign, as they do in iron.", "r²SCAN puts the magnetic metals Cr, Fe and Co too low in energy beside many of their compounds, so one that has been made can seem unstable, most of all where that element is among its competing phases.", "In our tests r²SCAN made most magnetic metals' net moments too large, a few by over half. A weak moment can be several times too large, and even a large one may not be real."], "caution": "Some of these results are doubtful; see the notes after them.", "values": {"magnetic_order": "ferromagnetic", "kind_of_order_is_decided_in_this_method": true, "net_moment_μB_per_formula_unit": 6.4, "magnetisation_T": 2.17, "site_moments_μB": {"Fe": 2.87, "Ni": 0.97}, "spin_polarisation_at_fermi_level_percent": -72, "list_of_orders": [{"order": "parallel spins", "energy_meV_per_magnetic_atom": 0}, {"order": "spins opposed in 3/10 of the Fe–Fe pairs at 2.46 Å", "energy_meV_per_magnetic_atom": 136}, {"order": "spins opposed in 1/5 of the Fe–Fe pairs at 2.46 Å", "energy_meV_per_magnetic_atom": 151}, {"order": "spins opposed in 2/5 of the Fe–Fe pairs at 2.46 Å", "energy_meV_per_magnetic_atom": 160}, {"order": "spins opposed in all of the Fe–Fe pairs at 2.46 Å", "energy_meV_per_magnetic_atom": 320}]}, "structure": {"cell": {"a": 4.018, "c": 2.459}, "sites": [["Fe", "2d", "1/3", "2/3", 0.3356], ["Ni", "1a", 0, 0, 0]], "relaxed_in": "r²SCAN", "starting_structure": "a calculated one from the Alexandria database"}, "ground_state": {"method": "r²SCAN", "program": "dft", "energy_above_hull_meV_per_atom": 81}, "notes_on_the_results": {"notes": ["By their coarse meshes of k-points, the list's energies can be several meV off.", "The polarisation is averaged over about 0.1 eV, and is negative since it favours the minority spin.", "Another structure of this formula, one from Alexandria in space group Cmcm, lies 43 meV per atom below the crystal.", "This is the lowest state found from 12 collinear starts. The list's distances and energies, per Fe or Ni atom, are from rougher runs with fewer k-points, on the structure relaxed from parallel spins. One opposed order ends in a cell of another shape, which differs from this one by a strain of up to 33%, and lies 33 meV per Fe or Ni atom above this state. That isn't a coupling of the spins. An order that turns over less often, as with two layers up and two down, or unevenly, as with one spin in four, lies closer to parallel spins, at +125 meV per Fe or Ni atom with the full k-points, but isn't counted as the best other state. The list leaves out further states, from +185 up."]}}